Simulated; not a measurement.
{"formula": "Sb2O2(CO3)", "space_group": "Cm", "property": "effective masses", "method": {"name": "r²SCAN+rVV10 without spin–orbit coupling or phonons, as the bare bands' conductivity masses, averaged over each edge's carriers at 300 K", "program": "The DFT code and BoltzTraP2 26.3.1", "known_error": "In our tests against HSE06 with spin–orbit coupling, r²SCAN's mean masses were 8% off for the electrons of 12 semiconductors and 13% off for the holes of nine, which were mostly too light."}, "notes": ["The layers lie in the ab plane.", "By the lengths of its bonds it only just counts as layered, so the mass within its layers needn't be that of separate sheets.", "A carrier's mass is the harmonic mean over directions.", "The distance to the next band is the least at one k-point, among the states within 0.1 eV of the edge.", "Spin–orbit coupling on its heavy atoms can change the masses markedly.", "Coordinates of k are in the reciprocal axes of the conventional cell.", "The remaining notes are on the crystal's structure and ground state.", "The gap in r²SCAN+rVV10 is typically 20 to 30% too narrow, by our tests."], "values": {"electron_mass_mₑ": 0.66, "electron_masses_by_direction_mₑ": {"at 3° from a": 0.56, "at 3° from the normal to the ab plane": 0.65, "along b": 0.81}, "electron_mass_within_layers_mₑ": 0.66, "electron_density_of_states_mass_mₑ": 0.64, "effective_density_of_conduction_states_at_300_K_per_cm3": 1.3e+19, "conduction_bottom_at": "Γ", "distance_to_the_next_conduction_band_eV": 1.91, "hole_mass_mₑ": 1.7, "hole_masses_by_direction_mₑ": {"at 6° from the normal to the bc plane": 1.2, "along b": 1.5, "at 6° from c": 3.1}, "hole_mass_within_layers_mₑ": 1.5, "hole_density_of_states_mass_mₑ": 2.7, "effective_density_of_valence_states_at_300_K_per_cm3": 1.1e+20, "valence_top_at": "near k = (0.46, 0, −0.25)", "distance_to_the_next_valence_band_eV": 0.87}, "structure": {"cell": {"a": 5.548, "b": 12.503, "c": 4.148, "beta": 128.42}, "sites": [["Sb", "4b", 0, 0.1573, 0], ["C", "2a", 0.4412, 0, 0.759], ["O", "2a", 0.7044, 0, 0.0999], ["O", "4b", 0.3082, 0.0911, 0.5891], ["O", "4b", 0.3671, 0.2503, 0.2397]], "relaxed_in": "r²SCAN+rVV10", "starting_structure": "a calculated one from the Alexandria database"}, "ground_state": {"method": "r²SCAN+rVV10", "program": "dft", "energy_above_hull_meV_per_atom": 57, "magnetic_order": "none"}, "run_times": {"this_property": ["r²SCAN+rVV10 single point with band energies, 5 runs (8 atoms, 90 k-points): from 6 s (bands at 252 k-points) to 10 s (bands at 320 k-points) on 16 vCPUs (AMD EPYC), summing to 41 s.", "r²SCAN+rVV10 single point with band energies (8 atoms, 90 k-points, bands at 1 k-point): 9 s on 4 vCPUs (AMD EPYC).", "BoltzTraP2, band interpolation and Boltzmann transport (8 atoms, 3 bands, 655 irreducible k-points): 10 s on 4 vCPUs (AMD EPYC).", "Together these used 12 vCPU-minutes."]}}